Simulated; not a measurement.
{"formula": "HfSi", "space_group": "Pnma", "property": "optical response and colour of a metal", "method": {"name": "r²SCAN", "program": "dft", "known_error": "In our tests on 21 metals, its reflectance near 633 nm missed the measured one by 4 percentage points in the median, but by 19 to 28 in copper, TiN and AuAl₂, and in an earlier test by 38 in VN."}, "notes": ["The spectrum is that of independent particles, without local fields or spin–orbit coupling. The free electrons' damping isn't calculated, but taken as 0.1 eV. The transitions between bands are smeared by 0.1 eV, and their lifetimes, which would smooth peaks and dips, are left out.", "A reflectance is a flat surface's at normal incidence, and the colour is that of its mirror reflection in daylight. They and ε are means over polarisations. The film is free-standing and has that mean ε, and the sunlight is AM1.5G. The sphere is far smaller than the wavelength, and a value for a range is a mean over photon energy.", "The lowest plasmon is taken as the first energy at which ε₁ rises through zero with an ε₂ under 2, or under 5 if that zero is sharp. The strongest peak of energy loss can lie far higher. Over 8 eV ε₁ often grazes zero, so the plasmon can be many eV wide, and another zero could have counted. Its energy hasn't been tested against measurement."], "caution": "The crystal's structure or ground state is in some doubt; see the notes after the results.", "structure": {"cell": {"a": 6.872, "b": 3.766, "c": 5.229}, "sites": [["Hf", "4c", 0.1751, 0.25, 0.1256], ["Si", "4c", 0.0433, 0.25, 0.6392]], "relaxed_in": "r²SCAN", "starting_structure": "a measured one from the Crystallography Open Database"}, "values": {"unscreened_plasma_energy_of_free_electrons_eV": 2.98, "polarisation_of_plasmon_and_onset": "none, as they are those of the mean ε", "lowest_plasmon_eV": 19.21, "interband_onset_eV": null, "reflectance_percent": {"450 nm": 43, "550 nm": 49, "633 nm": 53, "650 nm": 54}, "permittivity_at_633_nm": {"ε1": 0.5, "ε2": 20}, "interband_ε2": {"0.5 eV": 61, "0.75 eV": 50, "1 eV": 39, "1.25 eV": 32, "1.5 eV": 26, "2 eV": 19, "3 eV": 14, "5 eV": 13}, "colour_CIELAB": {"L*": 76, "a*": 2, "b*": 6, "C*": 6}, "sunlight_absorbed_by_an_opaque_piece_percent": 45, "daylight_through_a_10_nm_film_percent": 26, "width_of_hyperbolic_range_eV": 0.0, "absorption_of_a_small_sphere_in_water_um2_per_um3": {"400 to 700 nm": 14, "700 to 1350 nm": 4.7}, "mean_interband_ε2_from_800_to_2500_nm": 41}, "ground_state": {"method": "r²SCAN", "program": "dft", "energy_above_hull_meV_per_atom": 0, "magnetic_order": "none"}, "notes_on_the_results": {"notes": ["The free electrons' plasma energy is 2.98 eV (2.9 along a, 3.1 along b and 2.9 along c). The mean ε₁ first rises through zero at 0.40 eV, but with an ε₂ of 76 that is too damped to count as a plasmon. The lowest zero that is sharp, or has little loss, is the plasmon at 19.21 eV.", "The mean ε₂ of the transitions between bands is already over 1 at 0.3 eV, the lowest energy that is looked at, so no onset is given. A clear window, in which it stays under 1 just above the plasmon, is looked for only where the plasmon lies under 5 eV.", "At 633 nm, by axis, ε is 0.50 + 20i along a, −0.39 + 19i along b and 1.4 + 21i along c.", "The absorption of a small sphere of it in water has no strong, clear peak between 0.5 and 5 eV, but rises to 38 μm² per μm³ by 5 eV. The sphere's plasmon needs ε₁ near −3.5 and a small ε₂.", "From 1.19 eV to 2.02 eV, ε₁ is negative for one polarisation and positive for another, and that is the widest of several such stretches. But to count as hyperbolic it has to be larger in size than ε₂ in both, and no such range is 0.05 eV wide. Within that stretch it comes nearest at 1.40 eV, where ε is 6.9 + 28i along a, −5.0 + 30i along b and 3.0 + 27i along c.", "The remaining notes are on the crystal's structure and ground state.", "Learned potentials relaxed some other structures of this formula and put them higher, and DFT didn't calculate them, so one may still be lower."]}, "run_times": {"this_property": ["r²SCAN single point with independent-particle optics (8 atoms, 450 k-points, 61 empty bands): 28 min on 4 vCPUs (AMD EPYC)."]}}